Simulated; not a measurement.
{"formula": "Na5Zr2F13", "space_group": "C2/m", "property": "lattice thermal conductivity", "of": {"temperature_K": 300}, "method": {"name": "the phonons' Boltzmann equation with three-phonon, four-phonon and isotope scattering, and wave-like tunnelling between branches, on forces from r²SCAN", "program": "The DFT code, phono3py 4.13 and FourPhonon 1.3, with our own scripts for the force constants", "known_error": "In our tests near 300 K, some in PBEsol, crystals that were too anharmonic for this method or had imaginary modes came out at 0.3 to 4 times the measured value."}, "notes": ["The crystal is taken as perfectly ordered, and any mixing of its elements on one kind of site, as in a solid solution, would usually lower the conductivity, and greatly if their masses differ widely.", "An element's sites are numbered in the order in which the structure lists them.", "Wavevectors q are in the reciprocal axes of the conventional cell.", "The remaining notes are on the crystal's structure and ground state.", "The gap of a halide in r²SCAN is typically 25 to 35% too narrow, by our tests."], "caution": "Some of these results are doubtful; see the notes after them.", "values": {"conductivity_W_per_m_K": null}, "structure": {"cell": {"a": 11.559, "b": 5.485, "c": 8.403, "beta": 97.22}, "sites": [["Na", "2a", 0, 0, 0], ["Na", "4i", 0.1642, 0, 0.4278], ["Na", "4i", 0.2778, 0, 0.8454], ["Zr", "4i", 0.4266, 0, 0.255], ["F", "2d", 0, 0.5, 0.5], ["F", "8j", 0.0623, 0.261, 0.249], ["F", "8j", 0.134, 0.2729, 0.9312], ["F", "8j", 0.1821, 0.2616, 0.6431]], "relaxed_in": "r²SCAN", "starting_structure": "a calculated one from the Materials Project"}, "ground_state": {"method": "r²SCAN", "program": "dft", "energy_above_hull_meV_per_atom": 0, "magnetic_order": "none"}, "notes_on_the_results": {"notes": ["The conductivity isn't settled, since at 300 K the calculated widths of its phonons are on average 12.3% of their frequencies, and we trust this perturbation theory only up to 8%. Without four-phonon scattering, whose calculated rates are unsure once they are so high, the mean width would be 8.1%. The fitted force constants give no imaginary phonon.", "The solution itself came to 1.03 W/(m K), as a mean over directions. That and the figures below may be far off, and count as no values. In our tests, crystals that were too anharmonic mostly came out at 0.4 to 0.9 times their measured conductivities, but CuI at 4 times. The force constants were fitted to the forces in 70 randomly displaced supercells, with Born charges found by perturbation theory with r²SCAN.", "By direction, the solution came to 0.83 W/(m K) along a, 1.09 along b and 1.14 along c, and its principal values are 0.81, 1.09 and 1.18. The lowest lies 11° from a.", "The heat capacity is 2.70 MJ/(m³ K). In displacements as large as classical thermal motion's, the cubic forces are 20% of the harmonic ones. The strongest bonds set that figure, which says little of a loosely held atom. Over all the modes, most of which carry little heat, the phonons' widths are on average 12.3% of their frequencies, and would be 8.1% without four-phonon scattering. Four-phonon collisions make 26% of the scattering of those that carry the heat.", "Half of the heat is carried by phonons below 60 cm⁻¹, and nine tenths below 471, in a spectrum that reaches 593. Half is carried by free paths of over 1.4 nm, in modes that hold 1.6% of the heat capacity. Half is carried by phonons that are faster than 2.2 km/s, and half by those that live longer than 0.70 ps. These medians follow whichever modes still carry the heat, so more scattering can raise them.", "By frequency, in steps of 100 cm⁻¹ from zero, the shares of the heat are 63, 13, 6, 4, 9 and 5%. By branch, counted from the lowest at each wavevector, the first 6 carry 11, 28, 14, 5, 2 and 1%, and the other 54 together 39%.", "These are the 8 modes with the largest shares of the heat on this mesh of 270 wavevectors, each with its number of equivalent wavevectors, its frequency, speed and lifetime, and their joint share: branch 3 at q = (0, 0, 1/5), ×2, 42 cm⁻¹, 5.0 km/s, 4.3 ps, 4.9%; branch 2 at q = (0, 0, 1/5), ×2, 23 cm⁻¹, 3.0 km/s, 12 ps, 4.9%; branch 3 at q = (1/3, 0, 0), ×2, 48 cm⁻¹, 4.8 km/s, 2.3 ps, 2.9%; branch 2 at q = (1/3, 0, 0), ×2, 27 cm⁻¹, 2.8 km/s, 6.5 ps, 2.8%; branch 2 at q = (1/3, 0, −1/5), ×2, 32 cm⁻¹, 2.8 km/s, 6.8 ps, 2.5%; branch 2 at q = (0, 1/9, 1/5), ×4, 31 cm⁻¹, 2.6 km/s, 4.6 ps, 2.3%; branch 1 at q = (0, 1/9, 1/5), ×4, 27 cm⁻¹, 2.6 km/s, 4.3 ps, 2.2%; branch 2 at q = (1/3, 1/9, −1/5), ×4, 37 cm⁻¹, 2.7 km/s, 3.7 ps, 2.0%. The modes nearest Γ also stand for the longer waves that the mesh misses, so their shares, and those of the lowest frequencies, depend on the mesh. The four-phonon rates are sampled at random, so the lifetime and share of a mode that is scattered mostly that way can be far off.", "It would be 24% higher without four-phonon scattering, the same with one isotope of each element, and the same by relaxation times, which treat every collision as resisting the flow. Tunnelling between modes gives 54% of it, or 0.56 W/(m K), which is left out of the shares of the heat above. Our own correction for the longest sound waves, which phono3py's mesh samples poorly, gives 7% of the conductivity. In grains of 100 nm, whose walls scatter every phonon, it is 0.99 W/(m K), or 96% as much. That includes 0.56 W/(m K) of tunnelling, which was calculated again with the walls' scattering added to the modes' widths. Of the heat in those grains, tunnelling aside, half is carried below 68 cm⁻¹ and nine tenths below 475, and the lowest three branches carry 49%. With tunnelling, the conductivity within such a grain is 0.79 W/(m K) along a, 1.07 along b and 1.09 along c. Tunnelling isn't calculated again for the mean values without four-phonon scattering and with one isotope of each element, but is held at 0.56 W/(m K).", "By the fitted force constants, the lowest optical mode at Γ is 49 cm⁻¹, with 88% of its kinetic energy on F (33% on F2 and 28% on F1) and 10% on Na (10% on Na2); and the lowest mode of the waves that double the cell, at q = (1, 0, 1/2), is 30 cm⁻¹, with 71% of its kinetic energy on F (28% on F2 and 25% on F1) and 26% on Zr. Under 40 cm⁻¹ the fit can be off by tens of cm⁻¹, and can hide a weak instability. A mode can be low because its atoms are heavy, so these shares needn't show which atom is held most loosely.", "At 300 K its phonons are strongly damped. Heat then also shifts their frequencies, which is left out, and can change the value by a third or more.", "A separate calculation of its harmonic spectrum, by frozen waves, found no imaginary mode at its own wavevectors.", "The remaining notes are on the crystal's structure and ground state.", "Learned potentials relaxed some other structures of this formula and put them higher, and DFT didn't calculate them, so one may still be lower."]}, "run_times": {"this_property": ["Drawing of randomly displaced supercells: 2 s on 4 vCPUs (AMD EPYC).", "r²SCAN single point, 70 runs: from 5 s (60 atoms, 6 k-points) to 15 s (100 atoms, 6 k-points) on 16 vCPUs (AMD EPYC), summing to 12 min.", "r²SCAN single point, 4 runs (60 atoms, 4 k-points): 13 to 14 s each on 4 vCPUs (AMD EPYC), summing to 54 s.", "r²SCAN DFPT permittivity and Born charges with their ground state (20 atoms, 36 k-points, further k-points of its own for the field's response): 4 s on one H100 GPU.", "phono3py and FourPhonon, phonon Boltzmann transport with three-phonon scattering and randomly sampled four-phonon processes, after a fit of force constants to given forces (20 atoms, 270 three-phonon q-points): 4.5 min on 16 vCPUs (Intel Xeon).", "Together these used 4.4 vCPU-hours and 4 s of an H100."]}}